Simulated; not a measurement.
{"formula": "LaGaBr4", "space_group": "C2/m", "property": "relaxed structure and formation energy", "method": {"name": "r²SCAN+rVV10", "program": "dft", "known_error": "On layered crystals in our tests, it missed measured formation enthalpies by 0.08 eV per atom and volumes by 1.9% on average. Its competing phases and elements may have used any of our builds. Put on one zero, their energies agreed within 0.13 meV per atom in nine of ten, but about one magnetic run in fifty ended in another state."}, "notes": ["The hull is built from a list of measured and predicted phases of these elements, in the same method. Most of those were relaxed by a learned potential and then loosely by DFT, which in a few left the potential's cell as it was.", "A label such as Br1 counts that element's sites, in the structure's order.", "Our list of phases has no other structure of this formula, so none was compared.", "The gap of a halide in r²SCAN+rVV10 is typically 25 to 35% too narrow, by our tests."], "values": {"formation_energy_eV_per_atom": -1.599, "energy_above_hull_meV_per_atom": 144, "cohesive_energy_eV_per_atom": 3.8, "band_gap_eV": 2.74, "gap_is_direct": false, "least_direct_gap_eV": 2.86, "density_g_per_cm3": 4.14, "volume_Å3_per_atom": 35.31, "magnetic_order": "none", "dimensions_of_bonding": 2, "is_polar": false, "nearest_neighbours_Å": {"La–Br": 2.89, "Ga–Br": 3.1}, "neighbours": {"La": "6 Br (2 at 2.89 and 4 at 2.99 Å) [LaBr₆ octahedron, angles 82 to 98°]", "Ga": "6 Br (4 at 3.10 and 2 at 3.15 Å) [GaBr₆ octahedron, angles 80 to 100°]", "Br1": "1 La at 2.89 Å and 2 Ga at 3.10 Å", "Br2": "2 La at 2.99 Å and 1 Ga at 3.15 Å"}, "lowest_mixture_of_other_formulas": [{"formula": "LaBr3", "space_group": "P6_3/m", "share_of_atoms": 0.667, "formation_energy_eV_per_atom": -2.301, "structure_is_from": "the Materials Project"}, {"formula": "GaBr2", "space_group": "C2/m", "share_of_atoms": 0.25, "formation_energy_eV_per_atom": -0.838, "structure_is_from": "Alexandria"}, {"formula": "Ga", "share_of_atoms": 0.083}], "energy_above_that_mixture_meV_per_atom": 144}, "structure": {"cell": {"a": 12.182, "b": 4.52, "c": 7.889, "beta": 102.74}, "sites": [["La", "2a", 0, 0, 0], ["Ga", "2d", 0, 0.5, 0.5], ["Br", "4i", 0.127, 0, 0.3552], ["Br", "4i", 0.37, 0, 0.1081]], "relaxed_in": "r²SCAN+rVV10", "before_relaxation": {"source": "a calculated one from the Alexandria database", "space_group": "C2/m", "cell": {"a": 13.758, "b": 4.535, "c": 7.985, "beta": 99.77}, "sites": [["La", "2a", 0, 0, 0], ["Ga", "2d", 0, 0.5, 0.5], ["Br", "4i", 0.112, 0, 0.3409], ["Br", "4i", 0.3824, 0, 0.1118]]}}, "notes_on_the_results": {"notes": ["DFT reaches this structure both by itself and after a learned potential has taken the relaxation's first steps. No distortion of lower symmetry was looked for, except any that an order of spins or orbitals brings, so the crystal may be unstable against one.", "Through its 6 Br, La shares edges with 2 La and 4 Ga. Through its 6 Br, Ga shares edges with 4 La and 2 Ga.", "The strongest bonds, judged by their lengths, form layers, and the shortest contact between those is Br–Br at 3.79 Å.", "The formation energy is relative to double hcp La, α-Ga and solid Br₂.", "No moments survive from a start with parallel spins.", "The band gap is indirect, from the zone-boundary point k = (0.5, 0.5, 0) to the zone-boundary point k = (1, 0, 0). The least direct gap lies at the zone-boundary point k = (1, 0, −0.5). Here k is in the reciprocal axes of the conventional cell."]}, "run_times": {"relaxation_and_ground_state": ["The learned potential PET-MAD, first guess at the structure, which DFT may not use (6 atoms): 13 s on 4 vCPUs (Intel Xeon).", "r²SCAN+rVV10 single point, 2 runs (6 atoms, spin-polarised): 11 s (50 k-points) and 13 s (45 k-points) on 4 vCPUs (Intel Xeon).", "r²SCAN+rVV10 relaxation, 3 runs (6 atoms): from 9 s (30 k-points, 2 steps) to 21 s (50 k-points, 8 steps) on 4 vCPUs (Intel Xeon), summing to 44 s.", "r²SCAN+rVV10 relaxation (6 atoms, 192 k-points, 2 steps): 9 s on 16 vCPUs (Intel Xeon).", "r²SCAN+rVV10 single point with band energies, 2 runs (6 atoms, 50 k-points): 13 s (bands at 105 k-points) and 14 s (bands at 36 k-points) on 4 vCPUs (Intel Xeon).", "Together these used 9.6 vCPU-minutes."]}}